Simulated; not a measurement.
{"formula": "SrCd3Ti4O12", "space_group": "Im-3", "property": "orbital make-up of the electronic states", "method": {"name": "r²SCAN, with Löwdin's projections of the states", "program": "our DFT code", "known_error": "In our tests on 61 crystals, our DFT code and VASP agreed within 0.05 eV on a centre and 1 point on a share nine times in ten, but another choice of orbitals often changes a share by 10 to 60% of itself, and typically moves a centre by 0.1 eV, or by 0.3 for an early metal's d and 0.7 for a metal's p."}, "notes": ["Our DFT code projects the states on free atoms' orbitals, made orthogonal by Löwdin's method, and our own script averages over energy, so counts and shares are approximate.", "A shell's centre is the mean energy of the middle 80% of its filled states, over all its element's atoms, and its marks are the means around their 10% and 90% points. Its count includes its share of the bonds, so a formally empty shell has one too.", "What a shell has below the lowest energy that is counted, as in the 2s bands of N, O and F, is left out, so its count can be short.", "In our tests against measurement (in arXiv:1505.05245 and arXiv:2007.11150), r²SCAN put the d states of Zn and Cd 1.6 to 3.2 eV too high.", "Energies are from the valence-band top, and states are counted down to −12 eV, or −17 for Cd 4d. A shell may have gaps between its marks, so its centre is a mean and needn't be a level. Weight in a distant band can pull a mark far out, and the centre too.", "The shares of the highest filled and the lowest empty state are means over any states that are degenerate with them. Those within 0.3 eV can differ, since a flatter band nearby can outweigh that state.", "The rest of the states lies in shells that aren't named, such as most elements' outer s, or in no orbital, as between the atoms. Most metals' empty p shells aren't projected on, so their neighbours' counts and shares take in part of that weight.", "The empty d shell of Sr is projected on for the shares, and not for the counts.", "The d shell of Sr is wide enough to take in part of the neighbours' states, so its weight in the filled states can be too high.", "The remaining notes are on the crystal's structure and ground state.", "The gap in r²SCAN is typically 20 to 30% too narrow, by our tests."], "values": {"filled_shells": {"Cd 4d": {"electrons_per_atom": 9.9, "centre_eV": -6.57, "lower_mark_eV": -6.8, "upper_mark_eV": -5.1}, "Ti 3d": {"electrons_per_atom": 2.0, "centre_eV": -3.23, "lower_mark_eV": -4.6, "upper_mark_eV": -1.2}, "O 2p": {"electrons_per_atom": 5.0, "centre_eV": -2.26, "lower_mark_eV": -4.5, "upper_mark_eV": -0.5}}, "shares_within_0.3_eV_of_the_valence_band_top_percent": {"O 2p": 88, "Cd 4d": 6, "Ti 3d": 3, "the rest": 2}, "shares_within_0.3_eV_of_the_conduction_band_bottom_percent": {"Ti 3d": 96, "O 2p": 3, "the rest": 1}, "shares_of_the_highest_filled_state_percent": {"O 2p": 90, "Cd 4d": 8, "the rest": 1}, "shares_of_the_lowest_empty_state_percent": {"Ti 3d": 100}}, "structure": {"cell": {"a": 7.657}, "sites": [["Sr", "2a", 0, 0, 0], ["Cd", "6b", 0, 0.5, 0.5], ["Ti", "8c", 0.25, 0.25, 0.25], ["O", "24g", 0, 0.2042, 0.2874]], "relaxed_in": "r²SCAN", "starting_structure": "a calculated one from the Open Quantum Materials Database"}, "ground_state": {"method": "r²SCAN", "program": "our DFT code", "energy_above_hull_meV_per_atom": 15, "magnetic_order": "none"}, "run_times": {"this_property": ["Our DFT code, r²SCAN single point with density of states, 2 runs (20 atoms, 5×5×5 k-mesh, 10×10×10 k-mesh for the density of states): 20 to 24 s each on 16 vCPUs (Intel Xeon).", "Of these, the runs added for the analysis of the shells (methods run: r²SCAN) used 6.4 vCPU-minutes.", "Of these, the runs added for the analysis of the band edges (methods run: r²SCAN) used 5.3 vCPU-minutes.", "A calculation may also rest on runs that weren't added for it."]}}